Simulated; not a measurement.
{"material": "amorphous Nb₇₀Si₂₂Ta₈ oxide", "nominal_atomic_percent": {"Nb": 20.65, "O": 70.5, "Si": 6.49, "Ta": 2.36}, "how_its_cells_were_made": "The learned potential PET-MAD-S 1.6 cooled 6 melts of about 100 atoms (starting temperature 3400 to 4000 K) at 75 to 89 K/ps, with its pressure corrected to DFT's, to 45% of their starting temperature, and then to 300 K in a few ps. VASP, in r²SCAN+rVV10 without spin, then relaxed each glass's atoms and volume at 0 K. Springs kept the hot anions from pairing. So fast a quench leaves more disorder than a real glass has, and the composition may really crystallise or unmix.", "cell": "Number 6 of 6. One cell's values scatter about the glass's.", "atoms_in_the_cell": {"Nb": 20, "O": 69, "Si": 7, "Ta": 2}, "structure": {"method": "A learned potential's quench, last relaxed in r²SCAN+rVV10 by our DFT code.", "cubic_cell_side_angstrom": 11.587, "positions_angstrom": {"Nb": [[1.44, 8.34, 7.91], [11.38, 3.67, 1.65], [3.01, 5.12, 1.74], [11.05, 1.26, 10.17], [10.63, 8.01, 5.25], [1.8, 2.15, 7.23], [7.19, 3.52, 6.05], [5.77, 7.69, 3.41], [0.79, 0.81, 3.97], [3.38, 0.19, 0.37], [7.28, 2.51, 2.73], [3.77, 11.0, 8.61], [1.02, 6.39, 10.78], [5.67, 0.19, 6.5], [8.09, 4.58, 0.46], [9.07, 5.69, 3.65], [6.26, 10.72, 1.25], [4.37, 1.16, 3.14], [2.53, 7.34, 4.54], [2.05, 9.59, 2.09]], "O": [[4.0, 10.76, 6.73], [4.21, 9.39, 9.51], [4.55, 6.78, 4.57], [6.76, 5.94, 0.22], [4.15, 11.01, 2.18], [2.11, 6.29, 3.06], [9.52, 8.85, 0.56], [0.7, 6.42, 8.57], [10.51, 0.23, 4.24], [10.15, 6.29, 5.41], [5.2, 11.09, 11.4], [7.77, 2.41, 4.65], [4.36, 4.82, 0.39], [4.81, 6.66, 1.94], [8.16, 10.74, 3.53], [8.44, 4.57, 10.15], [2.38, 6.52, 0.46], [6.08, 9.0, 1.92], [3.82, 1.77, 1.16], [9.82, 3.66, 0.68], [10.38, 4.5, 8.3], [3.1, 3.03, 5.92], [2.89, 0.28, 10.16], [1.72, 11.26, 1.14], [1.72, 3.89, 1.33], [1.86, 10.05, 8.33], [7.07, 3.07, 0.78], [0.6, 8.54, 1.76], [8.86, 1.48, 2.5], [8.08, 3.49, 7.72], [0.12, 2.1, 11.57], [5.62, 4.59, 5.98], [11.37, 8.47, 6.97], [5.02, 0.31, 4.66], [10.13, 7.48, 3.23], [3.11, 9.26, 0.37], [9.04, 9.06, 5.31], [2.51, 5.67, 5.63], [7.34, 10.95, 6.1], [6.32, 0.77, 2.2], [10.57, 4.6, 3.14], [0.58, 1.47, 8.68], [1.35, 10.67, 3.59], [2.56, 8.05, 6.55], [6.0, 2.0, 6.59], [5.5, 2.72, 3.45], [7.97, 4.33, 2.64], [8.2, 4.88, 5.14], [10.2, 10.99, 1.8], [0.94, 1.24, 5.8], [11.25, 7.58, 10.94], [9.6, 2.29, 9.56], [11.57, 5.75, 0.94], [0.81, 8.14, 4.56], [3.66, 4.29, 3.35], [7.95, 10.87, 0.42], [5.55, 0.03, 8.45], [2.29, 7.76, 9.83], [6.41, 9.07, 4.6], [7.33, 6.79, 3.45], [2.61, 1.48, 3.64], [10.32, 11.14, 10.76], [9.07, 6.16, 1.42], [3.2, 1.34, 7.94], [1.3, 3.95, 7.66], [4.73, 7.32, 10.92], [0.66, 4.58, 10.17], [0.12, 2.16, 2.77], [3.29, 8.71, 3.33]], "Si": [[0.34, 4.84, 8.58], [5.21, 6.22, 0.41], [3.58, 8.42, 10.64], [9.44, 0.08, 3.06], [7.74, 9.94, 4.89], [9.53, 10.45, 0.42], [9.11, 3.73, 8.94]], "Ta": [[3.88, 4.51, 5.18], [10.53, 7.39, 1.28]]}}, "density": {"method": "The volume that VASP's r²SCAN+rVV10 gave after the learned potential's quench.", "known_error": "It was 4% from the measured density (root mean square) in 45 oxide glasses and dense films.", "caution": "Some of these results are doubtful; see the notes after them.", "g_per_cm3": 3.76, "notes_on_the_results": {"caution": ["In this cell, 8.1% of the volume lies over 2.2 Å from any atom, where another cell of this glass has 1%. Such holes can put the density, the conductivity and the dielectric constants far under a dense film's."]}}, "thermal_conductivity": {"method": "Calculated by the harmonic theory of Allen and Feldman, in r²SCAN+rVV10 without spin, by our plane-wave PAW DFT code. That relaxed the cell's atoms again at its volume, to 0.003 eV/Å, and found its force constants by perturbation theory, at 500 eV and Γ. They were interpolated to 4×4×4 wavevectors, with the long-ranged forces of the Born charges. A mode's diffusivity sums its couplings to the others by the heat flux, and we gave that sum's delta function a Gaussian's standard deviation of 1.2 meV, which is four spacings of the lower half of the modes. The modes have Bose–Einstein statistics, and the structure is frozen at every temperature. Anharmonicity, the long free paths of sound waves, any electrons' heat and a film's interfaces are left out.", "known_error": "It usually reads low, and it failed its check on films. For about 55 bulk oxide glasses at room temperature, it gave a median 0.8 of the measured value, and 0.65 to 1.1 for eight in ten. About a quarter of those were measured as diffusivities, which we multiplied by our own heat capacities. For 19 oxide and nitride films the median was 0.8 too, but that range was 0.5 to 1.6, and it predicted the changes between one laboratory's films no better than assuming none. In–Zn and In–Ga–Zn oxides read 0.45 to 0.75, and no oxide of Hf or Zr could be checked. Other temperatures are nearly unchecked, and the cold values can be much lower still, as Si₃N₄'s was at 100 K.", "at_300_k_w_per_m_k": 0.664, "along_x_y_and_z_at_300_k_w_per_m_k": [0.683, 0.637, 0.672], "by_temperature_w_per_m_k": {"100 K": 0.345, "150 K": 0.468, "200 K": 0.553, "250 K": 0.616, "300 K": 0.664, "400 K": 0.729, "500 K": 0.768, "600 K": 0.794}}, "dielectric_response": {"method": "Perturbation theory in r²SCAN+rVV10 by our DFT code, on a shifted 2×2×2 mesh, with the ions' part from the harmonic modes at Γ. One soft mode can dominate that part in a cell.", "known_error": "These weren't themselves checked against measurements. In 356 oxide cells both constants were a median 2% above those of a method in VASP, whose static constant erred by about 25% against measured oxides. That one was 1.6 to 1.8 times too high for five of nine films with much La or Zr, and only 0.4 to 0.6 of the four highest measured constants, those of Nb₂O₅, SrTa₂O₆, LaLuO₃ and a bismuth borate.", "electronic_dielectric_constant": 3.65, "static_dielectric_constant": 19.0, "mean_born_charges_e": {"Nb": 5.96, "O": -2.3, "Si": 3.97, "Ta": 5.76}}, "run_times": ["r²SCAN+rVV10 relaxation, perturbation theory with a field and Allen–Feldman sums in our DFT code (98 atoms): 989 s on 16 vCPUs (AMD EPYC)."]}